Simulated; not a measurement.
{"series": "Short-range repulsion between Bi and another atom", "what_changes": "the other atom's element", "about": "These values are gathered from the members' own records, and the series may have further members that aren't given here. A pair of members is compared in the methods that have both. The methods disagree on it if two put it in opposite orders, each by more than any stated margin, and it's otherwise too close to tell if one is within that margin. Signs are counted likewise. A percentage is null where the mean size is within the margin. Agreement between methods doesn't show that they're right.", "quantities": [{"quantity": "the closest approach at 10 eV, in Å", "methods_and_checks": [{"for": ["H", "He", "Li", "Be", "B", "C", "N", "O", "F", "Ne", "Na", "Mg", "Al", "Si", "P", "S", "Cl", "Ar", "K", "Ca", "Sc", "Ti", "V", "Cr", "Mn", "Fe", "Co", "Ni", "Cu", "Zn", "Ga", "Ge", "As", "Se", "Br", "Kr", "Rb", "Sr", "Y", "Zr", "Nb", "Mo", "Ru", "Rh", "Pd", "Ag", "Cd", "In", "Sn", "Sb", "Te", "I", "Xe", "Cs", "Ba", "La", "Lu", "Hf", "Ta", "W", "Re", "Os", "Ir", "Pt", "Au", "Hg", "Tl", "Pb", "Bi"], "about": "All-electron calculations in PySCF, spin-unrestricted, with scalar relativity (spin-free X2C), Gaussian nuclei, density fitting and no spin–orbit coupling. The basis is Dyall's uncontracted all-electron triple-zeta one, to which we added even-tempered diffuse functions, and d and f functions in its gaps. It has no counterpoise correction. Of the functionals, r²SCAN is the main one, and only ωB97M-V has a term for dispersion. At each distance r²SCAN searched the spins and the numbers of filled σ, π, δ and φ orbitals, in the like double-zeta basis, with real orbitals and the symmetry C2v. It moved one electron at a time, tried the neighbouring distances' configurations and orbitals, and tried opposite spins on the two atoms. The other methods ranked up to twelve of its configurations within 2 eV of its lowest, in that basis. Its own lowest few and each of theirs were then run in the triple-zeta basis, where each method gives its lowest. They all start from r²SCAN's orbitals, so they can miss a state that it puts higher or lacks, as where Hartree–Fock would part the two spins further, or slide into another of the same symmetry. No solution's stability was tested, so one may be a saddle point, and too high. For each free atom, up to eight within 2 eV were run in every method. A d-block atom was also run from every high-spin filling of its s and d orbitals, and of their hybrids. Under about 100 eV, Hartree–Fock then made a like search of its own for the pair, and gives the lower of its two results. MP2 and CCSD(T) weren't run on that search's states. The turning point of a head-on collision with that energy in the centre-of-mass frame, by interpolating each method's energies. MP2 and CCSD(T) freeze the inner shells of heavy pairs. Hartree–Fock has no correlation, so it's also tallied apart. Pairs of noble gases missed our check against 26 curves of 14 pairs, which were fitted to the scattering of fast beams between 1954 and 1974, and mostly come from one review (Leonas, Sov. Phys. Usp. 15, 266 (1973)). At the middles of those curves, from 0.4 to 78 eV, r²SCAN's closest approach is off by a mean 5.4% (the mark was 5%, the signed mean is +3.7% and the worst 13%), CCSD(T)'s by 5.4% and the ZBL formula's by 9.7%. In its changes between pairs, of a mean 0.61 Å, r²SCAN is off by 21% (the mark was a third), with the right sign in 219 of the 222 over 0.1 Å. Other pairs are unchecked."}, {"for": ["Tc"], "about": "All-electron calculations in PySCF, spin-unrestricted, with scalar relativity (spin-free X2C), Gaussian nuclei, density fitting and no spin–orbit coupling. The basis is Dyall's uncontracted all-electron triple-zeta one, to which we added even-tempered diffuse functions, and d and f functions in its gaps. It has no counterpoise correction. Of the functionals, r²SCAN is the main one, and only ωB97M-V has a term for dispersion. At each distance r²SCAN searched the spins and the numbers of filled σ, π, δ and φ orbitals, in the like double-zeta basis, with real orbitals and the symmetry C2v. It moved one electron at a time, tried the neighbouring distances' configurations and orbitals, and tried opposite spins on the two atoms. The other methods ranked up to twelve of its configurations within 2 eV of its lowest, in that basis. Its own lowest few and each of theirs were then run in the triple-zeta basis, where each method gives its lowest. They all start from r²SCAN's orbitals, so they can miss a state that it puts higher or lacks, as where Hartree–Fock would part the two spins further, or slide into another of the same symmetry. No solution's stability was tested, so one may be a saddle point, and too high. For each free atom, up to eight within 2 eV were run in every method. A d-block atom was also run from every high-spin filling of its s and d orbitals, and of their hybrids. Under about 100 eV, Hartree–Fock then made a like search of its own for the pair, and gives the lower of its two results. MP2 and CCSD(T) weren't run on that search's states. Since r²SCAN doesn't keep Tc's d⁵s², every method, with MP2 and CCSD(T), was also run under about 15 eV from the free atoms' Hartree–Fock orbitals, with Tc in that state and any spins opposed, and gives its lowest result. The turning point of a head-on collision with that energy in the centre-of-mass frame, by interpolating each method's energies. MP2 and CCSD(T) freeze the inner shells of heavy pairs. Hartree–Fock has no correlation, so it's also tallied apart. Pairs of noble gases missed our check against 26 curves of 14 pairs, which were fitted to the scattering of fast beams between 1954 and 1974, and mostly come from one review (Leonas, Sov. Phys. Usp. 15, 266 (1973)). At the middles of those curves, from 0.4 to 78 eV, r²SCAN's closest approach is off by a mean 5.4% (the mark was 5%, the signed mean is +3.7% and the worst 13%), CCSD(T)'s by 5.4% and the ZBL formula's by 9.7%. In its changes between pairs, of a mean 0.61 Å, r²SCAN is off by 21% (the mark was a third), with the right sign in 219 of the 222 over 0.1 Å. Other pairs are unchecked."}], "members": [{"member": "H", "r²SCAN": 1.027, "LDA": 1.016, "PBE0": 1.028, "ωB97M-V": 1.026, "Hartree–Fock": 1.05, "MP2": 1.028, "CCSD(T)": 1.026}, {"member": "He", "r²SCAN": 1.274, "LDA": 1.245, "PBE0": 1.269, "ωB97M-V": 1.267, "Hartree–Fock": 1.299, "MP2": 1.275, "CCSD(T)": 1.273}, {"member": "Li", "r²SCAN": 1.392, "LDA": 1.352, "PBE0": 1.386, "ωB97M-V": 1.377, "Hartree–Fock": 1.446, "MP2": 1.389, "CCSD(T)": 1.385}, {"member": "Be", "r²SCAN": 1.43, "LDA": 1.4, "PBE0": 1.431, "ωB97M-V": 1.435, "Hartree–Fock": 1.484, "MP2": 1.438, "CCSD(T)": 1.445}, {"member": "B", "r²SCAN": 1.374, "LDA": 1.342, "PBE0": 1.373, "ωB97M-V": 1.376, "Hartree–Fock": 1.439, "MP2": 1.366, "CCSD(T)": 1.376}, {"member": "C", "r²SCAN": 1.363, "LDA": 1.333, "PBE0": 1.361, "ωB97M-V": 1.364, "Hartree–Fock": 1.421, "MP2": 1.359, "CCSD(T)": 1.365}, {"member": "N", "r²SCAN": 1.372, "LDA": 1.34, "PBE0": 1.368, "ωB97M-V": 1.368, "Hartree–Fock": 1.443, "MP2": 1.361, "CCSD(T)": 1.37}, {"member": "O", "r²SCAN": 1.366, "LDA": 1.339, "PBE0": 1.364, "ωB97M-V": 1.365, "Hartree–Fock": 1.416, "MP2": 1.362, "CCSD(T)": 1.367}, {"member": "F", "r²SCAN": 1.388, "LDA": 1.367, "PBE0": 1.387, "ωB97M-V": 1.389, "Hartree–Fock": 1.415, "MP2": 1.387, "CCSD(T)": 1.39}, {"member": "Ne", "r²SCAN": 1.577, "LDA": 1.55, "PBE0": 1.576, "ωB97M-V": 1.573, "Hartree–Fock": 1.603, "MP2": 1.583, "CCSD(T)": 1.58}, {"member": "Na", "r²SCAN": 1.649, "LDA": 1.618, "PBE0": 1.651, "ωB97M-V": 1.644, "Hartree–Fock": 1.696, "MP2": 1.653, "CCSD(T)": 1.649}, {"member": "Mg", "r²SCAN": 1.677, "LDA": 1.647, "PBE0": 1.679, "ωB97M-V": 1.683, "Hartree–Fock": 1.731, "MP2": 1.683, "CCSD(T)": 1.684}, {"member": "Al", "r²SCAN": 1.628, "LDA": 1.596, "PBE0": 1.629, "ωB97M-V": 1.629, "Hartree–Fock": 1.694, "MP2": 1.626, "CCSD(T)": 1.634}, {"member": "Si", "r²SCAN": 1.612, "LDA": 1.582, "PBE0": 1.612, "ωB97M-V": 1.612, "Hartree–Fock": 1.668, "MP2": 1.612, "CCSD(T)": 1.619}, {"member": "P", "r²SCAN": 1.611, "LDA": 1.579, "PBE0": 1.607, "ωB97M-V": 1.604, "Hartree–Fock": 1.666, "MP2": 1.609, "CCSD(T)": 1.614}, {"member": "S", "r²SCAN": 1.624, "LDA": 1.595, "PBE0": 1.622, "ωB97M-V": 1.622, "Hartree–Fock": 1.673, "MP2": 1.623, "CCSD(T)": 1.629}, {"member": "Cl", "r²SCAN": 1.659, "LDA": 1.635, "PBE0": 1.658, "ωB97M-V": 1.66, "Hartree–Fock": 1.698, "MP2": 1.66, "CCSD(T)": 1.665}, {"member": "Ar", "r²SCAN": 1.824, "LDA": 1.785, "PBE0": 1.82, "ωB97M-V": 1.821, "Hartree–Fock": 1.874, "MP2": 1.828, "CCSD(T)": 1.831}, {"member": "K", "r²SCAN": 1.824, "LDA": 1.781, "PBE0": 1.822, "ωB97M-V": 1.821, "Hartree–Fock": 1.906, "MP2": 1.831, "CCSD(T)": 1.836}, {"member": "Ca", "r²SCAN": 1.803, "LDA": 1.766, "PBE0": 1.81, "ωB97M-V": 1.82, "Hartree–Fock": 1.901, "MP2": 1.825, "CCSD(T)": 1.835}, {"member": "Sc", "r²SCAN": 1.757, "LDA": 1.713, "PBE0": 1.761, "ωB97M-V": 1.769, "Hartree–Fock": 1.852, "MP2": 1.761, "CCSD(T)": 1.77}, {"member": "Ti", "r²SCAN": 1.728, "LDA": 1.688, "PBE0": 1.731, "ωB97M-V": 1.745, "Hartree–Fock": 1.831, "MP2": 1.732, "CCSD(T)": 1.731}, {"member": "V", "r²SCAN": 1.711, "LDA": 1.671, "PBE0": 1.716, "ωB97M-V": 1.722, "Hartree–Fock": 1.816, "MP2": 1.708, "CCSD(T)": 1.72}, {"member": "Cr", "r²SCAN": 1.718, "LDA": 1.673, "PBE0": 1.722, "ωB97M-V": 1.72, "Hartree–Fock": 1.801, "MP2": 1.727, "CCSD(T)": 1.715}, {"member": "Mn", "r²SCAN": 1.705, "LDA": 1.659, "PBE0": 1.717, "ωB97M-V": 1.727, "Hartree–Fock": 1.811, "MP2": 1.723, "CCSD(T)": 1.729}, {"member": "Fe", "r²SCAN": 1.668, "LDA": 1.62, "PBE0": 1.68, "ωB97M-V": 1.686, "Hartree–Fock": 1.777, "MP2": 1.682, "CCSD(T)": 1.687}, {"member": "Co", "r²SCAN": 1.644, "LDA": 1.592, "PBE0": 1.657, "ωB97M-V": 1.663, "Hartree–Fock": 1.764, "MP2": 1.588, "CCSD(T)": 1.656}, {"member": "Ni", "r²SCAN": 1.62, "LDA": 1.581, "PBE0": 1.631, "ωB97M-V": 1.637, "Hartree–Fock": 1.733, "MP2": 1.587, "CCSD(T)": 1.627}, {"member": "Cu", "r²SCAN": 1.624, "LDA": 1.601, "PBE0": 1.632, "ωB97M-V": 1.635, "Hartree–Fock": 1.688, "MP2": 1.624, "CCSD(T)": 1.63}, {"member": "Zn", "r²SCAN": 1.686, "LDA": 1.659, "PBE0": 1.692, "ωB97M-V": 1.696, "Hartree–Fock": 1.743, "MP2": 1.683, "CCSD(T)": 1.693}, {"member": "Ga", "r²SCAN": 1.667, "LDA": 1.636, "PBE0": 1.671, "ωB97M-V": 1.674, "Hartree–Fock": 1.736, "MP2": 1.658, "CCSD(T)": 1.669}, {"member": "Ge", "r²SCAN": 1.669, "LDA": 1.639, "PBE0": 1.671, "ωB97M-V": 1.673, "Hartree–Fock": 1.728, "MP2": 1.664, "CCSD(T)": 1.673}, {"member": "As", "r²SCAN": 1.683, "LDA": 1.65, "PBE0": 1.681, "ωB97M-V": 1.68, "Hartree–Fock": 1.742, "MP2": 1.678, "CCSD(T)": 1.684}, {"member": "Se", "r²SCAN": 1.713, "LDA": 1.682, "PBE0": 1.711, "ωB97M-V": 1.712, "Hartree–Fock": 1.765, "MP2": 1.709, "CCSD(T)": 1.716}, {"member": "Br", "r²SCAN": 1.761, "LDA": 1.734, "PBE0": 1.76, "ωB97M-V": 1.763, "Hartree–Fock": 1.802, "MP2": 1.765, "CCSD(T)": 1.77}, {"member": "Kr", "r²SCAN": 1.924, "LDA": 1.884, "PBE0": 1.918, "ωB97M-V": 1.919, "Hartree–Fock": 1.976, "MP2": 1.928, "CCSD(T)": 1.933}, {"member": "Rb", "r²SCAN": 1.92, "LDA": 1.879, "PBE0": 1.916, "ωB97M-V": 1.915, "Hartree–Fock": 1.998, "MP2": 1.925, "CCSD(T)": 1.932}, {"member": "Sr", "r²SCAN": 1.912, "LDA": 1.877, "PBE0": 1.915, "ωB97M-V": 1.925, "Hartree–Fock": 1.995, "MP2": 1.929, "CCSD(T)": 1.938}, {"member": "Y", "r²SCAN": 1.869, "LDA": 1.827, "PBE0": 1.865, "ωB97M-V": 1.872, "Hartree–Fock": 1.942, "MP2": 1.865, "CCSD(T)": 1.876}, {"member": "Zr", "r²SCAN": 1.84, "LDA": 1.798, "PBE0": 1.835, "ωB97M-V": 1.844, "Hartree–Fock": 1.912, "MP2": 1.832, "CCSD(T)": 1.845}, {"member": "Nb", "r²SCAN": 1.818, "LDA": 1.779, "PBE0": 1.816, "ωB97M-V": 1.821, "Hartree–Fock": 1.901, "MP2": 1.806, "CCSD(T)": 1.816}, {"member": "Mo", "r²SCAN": 1.822, "LDA": 1.777, "PBE0": 1.82, "ωB97M-V": 1.824, "Hartree–Fock": 1.916, "MP2": 1.822, "CCSD(T)": 1.82}, {"member": "Tc", "r²SCAN": 1.792, "LDA": 1.746, "PBE0": 1.791, "ωB97M-V": 1.796, "Hartree–Fock": 1.895, "MP2": 1.785, "CCSD(T)": 1.797}, {"member": "Ru", "r²SCAN": 1.764, "LDA": 1.717, "PBE0": 1.766, "ωB97M-V": 1.767, "Hartree–Fock": 1.863, "MP2": 1.733}, {"member": "Rh", "r²SCAN": 1.74, "LDA": 1.697, "PBE0": 1.743, "ωB97M-V": 1.745, "Hartree–Fock": 1.836, "MP2": 1.704, "CCSD(T)": 1.734}, {"member": "Pd", "r²SCAN": 1.75, "LDA": 1.722, "PBE0": 1.758, "ωB97M-V": 1.768, "Hartree–Fock": 1.803, "MP2": 1.741, "CCSD(T)": 1.753}, {"member": "Ag", "r²SCAN": 1.78, "LDA": 1.753, "PBE0": 1.785, "ωB97M-V": 1.789, "Hartree–Fock": 1.838, "MP2": 1.771, "CCSD(T)": 1.782}, {"member": "Cd", "r²SCAN": 1.836, "LDA": 1.805, "PBE0": 1.839, "ωB97M-V": 1.841, "Hartree–Fock": 1.892, "MP2": 1.83, "CCSD(T)": 1.84}, {"member": "In", "r²SCAN": 1.815, "LDA": 1.779, "PBE0": 1.816, "ωB97M-V": 1.819, "Hartree–Fock": 1.883, "MP2": 1.801, "CCSD(T)": 1.815}, {"member": "Sn", "r²SCAN": 1.813, "LDA": 1.779, "PBE0": 1.812, "ωB97M-V": 1.814, "Hartree–Fock": 1.871, "MP2": 1.804, "CCSD(T)": 1.814}, {"member": "Sb", "r²SCAN": 1.826, "LDA": 1.787, "PBE0": 1.821, "ωB97M-V": 1.821, "Hartree–Fock": 1.885, "MP2": 1.817, "CCSD(T)": 1.825}, {"member": "Te", "r²SCAN": 1.856, "LDA": 1.821, "PBE0": 1.852, "ωB97M-V": 1.854, "Hartree–Fock": 1.909, "MP2": 1.849, "CCSD(T)": 1.862}, {"member": "I", "r²SCAN": 1.902, "LDA": 1.871, "PBE0": 1.899, "ωB97M-V": 1.903, "Hartree–Fock": 1.947, "MP2": 1.897, "CCSD(T)": 1.907}, {"member": "Xe", "r²SCAN": 2.043, "LDA": 2.0, "PBE0": 2.036, "ωB97M-V": 2.039, "Hartree–Fock": 2.102, "MP2": 2.041, "CCSD(T)": 2.05}, {"member": "Cs", "r²SCAN": 2.012, "LDA": 1.971, "PBE0": 2.007, "ωB97M-V": 2.008, "Hartree–Fock": 2.093, "MP2": 2.017, "CCSD(T)": 2.026}, {"member": "Ba", "r²SCAN": 1.994, "LDA": 1.962, "PBE0": 1.996, "ωB97M-V": 2.007, "Hartree–Fock": 2.077, "MP2": 2.012, "CCSD(T)": 2.022}, {"member": "La", "r²SCAN": 1.953, "LDA": 1.911, "PBE0": 1.949, "ωB97M-V": 1.955, "Hartree–Fock": 2.031, "MP2": 1.956, "CCSD(T)": 1.97}, {"member": "Lu", "r²SCAN": 1.843, "LDA": 1.804, "PBE0": 1.844, "ωB97M-V": 1.848, "Hartree–Fock": 1.92, "MP2": 1.826, "CCSD(T)": 1.846}, {"member": "Hf", "r²SCAN": 1.838, "LDA": 1.798, "PBE0": 1.838, "ωB97M-V": 1.843, "Hartree–Fock": 1.916, "MP2": 1.826, "CCSD(T)": 1.842}, {"member": "Ta", "r²SCAN": 1.825, "LDA": 1.788, "PBE0": 1.826, "ωB97M-V": 1.835, "Hartree–Fock": 1.905, "MP2": 1.814, "CCSD(T)": 1.83}, {"member": "W", "r²SCAN": 1.823, "LDA": 1.781, "PBE0": 1.823, "ωB97M-V": 1.823, "Hartree–Fock": 1.913, "MP2": 1.813, "CCSD(T)": 1.818}, {"member": "Re", "r²SCAN": 1.819, "LDA": 1.777, "PBE0": 1.82, "ωB97M-V": 1.829, "Hartree–Fock": 1.92, "MP2": 1.821, "CCSD(T)": 1.833}, {"member": "Os", "r²SCAN": 1.786, "LDA": 1.747, "PBE0": 1.788, "ωB97M-V": 1.797, "Hartree–Fock": 1.883, "MP2": 1.79, "CCSD(T)": 1.795}, {"member": "Ir", "r²SCAN": 1.762, "LDA": 1.722, "PBE0": 1.763, "ωB97M-V": 1.77, "Hartree–Fock": 1.86, "MP2": 1.741, "CCSD(T)": 1.763}, {"member": "Pt", "r²SCAN": 1.765, "LDA": 1.735, "PBE0": 1.769, "ωB97M-V": 1.775, "Hartree–Fock": 1.839, "MP2": 1.754, "CCSD(T)": 1.769}, {"member": "Au", "r²SCAN": 1.802, "LDA": 1.777, "PBE0": 1.807, "ωB97M-V": 1.813, "Hartree–Fock": 1.856, "MP2": 1.797, "CCSD(T)": 1.808}, {"member": "Hg", "r²SCAN": 1.884, "LDA": 1.853, "PBE0": 1.885, "ωB97M-V": 1.887, "Hartree–Fock": 1.936, "MP2": 1.877, "CCSD(T)": 1.889}, {"member": "Tl", "r²SCAN": 1.868, "LDA": 1.831, "PBE0": 1.867, "ωB97M-V": 1.869, "Hartree–Fock": 1.933, "MP2": 1.852, "CCSD(T)": 1.867}, {"member": "Pb", "r²SCAN": 1.868, "LDA": 1.832, "PBE0": 1.865, "ωB97M-V": 1.867, "Hartree–Fock": 1.925, "MP2": 1.857, "CCSD(T)": 1.867}, {"member": "Bi", "r²SCAN": 1.883, "LDA": 1.843, "PBE0": 1.877, "ωB97M-V": 1.876, "Hartree–Fock": 1.944, "MP2": 1.872, "CCSD(T)": 1.88}], "agreement": {"margin": 0.005, "all methods but Hartree–Fock": {"on_each_member's_sign": {"agree": 70, "disagree": 0}, "on_each_pair's_order": {"agree": 2253, "disagree": 52, "too_close_to_tell": 110}}, "all methods": {"on_each_member's_sign": {"agree": 70, "disagree": 0}, "on_each_pair's_order": {"agree": 2175, "disagree": 121, "too_close_to_tell": 119}}, "LDA against r²SCAN": {"on_each_member's_sign": {"agree": 70, "disagree": 0}, "on_each_pair's_order": {"agree": 2316, "disagree": 5, "too_close_to_tell": 94}, "mean_difference": -0.0354, "mean_absolute_difference_as_percent_of_the_mean_size": 2.1, "mean_absolute_difference_in_changes_between_members_as_percent_of_their_mean_size": 4.2}, "PBE0 against r²SCAN": {"on_each_member's_sign": {"agree": 70, "disagree": 0}, "on_each_pair's_order": {"agree": 2328, "disagree": 1, "too_close_to_tell": 86}, "mean_difference": 0.000543, "mean_absolute_difference_as_percent_of_the_mean_size": 0.2, "mean_absolute_difference_in_changes_between_members_as_percent_of_their_mean_size": 2.5}, "ωB97M-V against r²SCAN": {"on_each_member's_sign": {"agree": 70, "disagree": 0}, "on_each_pair's_order": {"agree": 2313, "disagree": 8, "too_close_to_tell": 94}, "mean_difference": 0.00373, "mean_absolute_difference_as_percent_of_the_mean_size": 0.4, "mean_absolute_difference_in_changes_between_members_as_percent_of_their_mean_size": 4.3}, "MP2 against r²SCAN": {"on_each_member's_sign": {"agree": 70, "disagree": 0}, "on_each_pair's_order": {"agree": 2286, "disagree": 22, "too_close_to_tell": 107}, "mean_difference": -0.00404, "mean_absolute_difference_as_percent_of_the_mean_size": 0.5, "mean_absolute_difference_in_changes_between_members_as_percent_of_their_mean_size": 6.5}, "CCSD(T) against r²SCAN": {"on_each_member's_sign": {"agree": 69, "disagree": 0}, "on_each_pair's_order": {"agree": 2250, "disagree": 11, "too_close_to_tell": 85}, "mean_difference": 0.00574, "mean_absolute_difference_as_percent_of_the_mean_size": 0.4, "mean_absolute_difference_in_changes_between_members_as_percent_of_their_mean_size": 4.0}, "Hartree–Fock against r²SCAN": {"on_each_member's_sign": {"agree": 70, "disagree": 0}, "on_each_pair's_order": {"agree": 2241, "disagree": 63, "too_close_to_tell": 111}, "mean_difference": 0.0693, "mean_absolute_difference_as_percent_of_the_mean_size": 4.0, "mean_absolute_difference_in_changes_between_members_as_percent_of_their_mean_size": 13.0}}}, {"quantity": "the closest approach at 100 eV, in Å", "methods_and_checks": [{"for": ["H", "He", "Li", "Be", "B", "C", "N", "O", "F", "Ne", "Na", "Mg", "Al", "Si", "P", "S", "Cl", "Ar", "K", "Ca", "Sc", "Ti", "V", "Cr", "Mn", "Fe", "Co", "Ni", "Cu", "Zn", "Ga", "Ge", "As", "Se", "Br", "Kr", "Rb", "Sr", "Y", "Zr", "Nb", "Mo", "Ru", "Rh", "Pd", "Ag", "Cd", "In", "Sn", "Sb", "Te", "I", "Xe", "Cs", "Ba", "La", "Lu", "Hf", "Ta", "W", "Re", "Os", "Ir", "Pt", "Au", "Hg", "Tl", "Pb", "Bi"], "about": "All-electron calculations in PySCF, spin-unrestricted, with scalar relativity (spin-free X2C), Gaussian nuclei, density fitting and no spin–orbit coupling. The basis is Dyall's uncontracted all-electron triple-zeta one, to which we added even-tempered diffuse functions, and d and f functions in its gaps. It has no counterpoise correction. Of the functionals, r²SCAN is the main one, and only ωB97M-V has a term for dispersion. At each distance r²SCAN searched the spins and the numbers of filled σ, π, δ and φ orbitals, in the like double-zeta basis, with real orbitals and the symmetry C2v. It moved one electron at a time, tried the neighbouring distances' configurations and orbitals, and tried opposite spins on the two atoms. The other methods ranked up to twelve of its configurations within 2 eV of its lowest, in that basis. Its own lowest few and each of theirs were then run in the triple-zeta basis, where each method gives its lowest. They all start from r²SCAN's orbitals, so they can miss a state that it puts higher or lacks, as where Hartree–Fock would part the two spins further, or slide into another of the same symmetry. No solution's stability was tested, so one may be a saddle point, and too high. For each free atom, up to eight within 2 eV were run in every method. A d-block atom was also run from every high-spin filling of its s and d orbitals, and of their hybrids. Under about 100 eV, Hartree–Fock then made a like search of its own for the pair, and gives the lower of its two results. MP2 and CCSD(T) weren't run on that search's states. The turning point of a head-on collision with that energy in the centre-of-mass frame, by interpolating each method's energies. MP2 and CCSD(T) freeze the inner shells of heavy pairs. Hartree–Fock has no correlation, so it's also tallied apart. Pairs of noble gases missed our check against 26 curves of 14 pairs, which were fitted to the scattering of fast beams between 1954 and 1974, and mostly come from one review (Leonas, Sov. Phys. Usp. 15, 266 (1973)). At the middles of those curves, from 0.4 to 78 eV, r²SCAN's closest approach is off by a mean 5.4% (the mark was 5%, the signed mean is +3.7% and the worst 13%), CCSD(T)'s by 5.4% and the ZBL formula's by 9.7%. In its changes between pairs, of a mean 0.61 Å, r²SCAN is off by 21% (the mark was a third), with the right sign in 219 of the 222 over 0.1 Å. Other pairs are unchecked."}, {"for": ["Tc"], "about": "All-electron calculations in PySCF, spin-unrestricted, with scalar relativity (spin-free X2C), Gaussian nuclei, density fitting and no spin–orbit coupling. The basis is Dyall's uncontracted all-electron triple-zeta one, to which we added even-tempered diffuse functions, and d and f functions in its gaps. It has no counterpoise correction. Of the functionals, r²SCAN is the main one, and only ωB97M-V has a term for dispersion. At each distance r²SCAN searched the spins and the numbers of filled σ, π, δ and φ orbitals, in the like double-zeta basis, with real orbitals and the symmetry C2v. It moved one electron at a time, tried the neighbouring distances' configurations and orbitals, and tried opposite spins on the two atoms. The other methods ranked up to twelve of its configurations within 2 eV of its lowest, in that basis. Its own lowest few and each of theirs were then run in the triple-zeta basis, where each method gives its lowest. They all start from r²SCAN's orbitals, so they can miss a state that it puts higher or lacks, as where Hartree–Fock would part the two spins further, or slide into another of the same symmetry. No solution's stability was tested, so one may be a saddle point, and too high. For each free atom, up to eight within 2 eV were run in every method. A d-block atom was also run from every high-spin filling of its s and d orbitals, and of their hybrids. Under about 100 eV, Hartree–Fock then made a like search of its own for the pair, and gives the lower of its two results. MP2 and CCSD(T) weren't run on that search's states. Since r²SCAN doesn't keep Tc's d⁵s², every method, with MP2 and CCSD(T), was also run under about 15 eV from the free atoms' Hartree–Fock orbitals, with Tc in that state and any spins opposed, and gives its lowest result. The turning point of a head-on collision with that energy in the centre-of-mass frame, by interpolating each method's energies. MP2 and CCSD(T) freeze the inner shells of heavy pairs. Hartree–Fock has no correlation, so it's also tallied apart. Pairs of noble gases missed our check against 26 curves of 14 pairs, which were fitted to the scattering of fast beams between 1954 and 1974, and mostly come from one review (Leonas, Sov. Phys. Usp. 15, 266 (1973)). At the middles of those curves, from 0.4 to 78 eV, r²SCAN's closest approach is off by a mean 5.4% (the mark was 5%, the signed mean is +3.7% and the worst 13%), CCSD(T)'s by 5.4% and the ZBL formula's by 9.7%. In its changes between pairs, of a mean 0.61 Å, r²SCAN is off by 21% (the mark was a third), with the right sign in 219 of the 222 over 0.1 Å. Other pairs are unchecked."}], "members": [{"member": "H", "r²SCAN": 0.574, "LDA": 0.573, "PBE0": 0.574, "ωB97M-V": 0.574, "Hartree–Fock": 0.577, "MP2": 0.574, "CCSD(T)": 0.574}, {"member": "He", "r²SCAN": 0.721, "LDA": 0.716, "PBE0": 0.72, "ωB97M-V": 0.72, "Hartree–Fock": 0.725, "MP2": 0.72, "CCSD(T)": 0.721}, {"member": "Li", "r²SCAN": 0.807, "LDA": 0.801, "PBE0": 0.806, "ωB97M-V": 0.806, "Hartree–Fock": 0.813, "MP2": 0.807, "CCSD(T)": 0.807}, {"member": "Be", "r²SCAN": 0.857, "LDA": 0.851, "PBE0": 0.856, "ωB97M-V": 0.857, "Hartree–Fock": 0.862, "MP2": 0.858, "CCSD(T)": 0.859}, {"member": "B", "r²SCAN": 0.881, "LDA": 0.875, "PBE0": 0.881, "ωB97M-V": 0.881, "Hartree–Fock": 0.888, "MP2": 0.881, "CCSD(T)": 0.882}, {"member": "C", "r²SCAN": 0.914, "LDA": 0.907, "PBE0": 0.913, "ωB97M-V": 0.914, "Hartree–Fock": 0.923, "MP2": 0.913, "CCSD(T)": 0.915}, {"member": "N", "r²SCAN": 0.944, "LDA": 0.936, "PBE0": 0.943, "ωB97M-V": 0.944, "Hartree–Fock": 0.954, "MP2": 0.944, "CCSD(T)": 0.945}, {"member": "O", "r²SCAN": 0.962, "LDA": 0.955, "PBE0": 0.961, "ωB97M-V": 0.963, "Hartree–Fock": 0.971, "MP2": 0.962, "CCSD(T)": 0.964}, {"member": "F", "r²SCAN": 0.986, "LDA": 0.979, "PBE0": 0.985, "ωB97M-V": 0.987, "Hartree–Fock": 0.994, "MP2": 0.987, "CCSD(T)": 0.988}, {"member": "Ne", "r²SCAN": 1.025, "LDA": 1.019, "PBE0": 1.024, "ωB97M-V": 1.025, "Hartree–Fock": 1.03, "MP2": 1.026, "CCSD(T)": 1.026}, {"member": "Na", "r²SCAN": 1.046, "LDA": 1.04, "PBE0": 1.046, "ωB97M-V": 1.046, "Hartree–Fock": 1.053, "MP2": 1.046, "CCSD(T)": 1.046}, {"member": "Mg", "r²SCAN": 1.064, "LDA": 1.058, "PBE0": 1.064, "ωB97M-V": 1.065, "Hartree–Fock": 1.07, "MP2": 1.064, "CCSD(T)": 1.065}, {"member": "Al", "r²SCAN": 1.072, "LDA": 1.065, "PBE0": 1.071, "ωB97M-V": 1.072, "Hartree–Fock": 1.079, "MP2": 1.073, "CCSD(T)": 1.074}, {"member": "Si", "r²SCAN": 1.086, "LDA": 1.08, "PBE0": 1.086, "ωB97M-V": 1.086, "Hartree–Fock": 1.094, "MP2": 1.087, "CCSD(T)": 1.088}, {"member": "P", "r²SCAN": 1.104, "LDA": 1.096, "PBE0": 1.103, "ωB97M-V": 1.103, "Hartree–Fock": 1.113, "MP2": 1.104, "CCSD(T)": 1.105}, {"member": "S", "r²SCAN": 1.123, "LDA": 1.115, "PBE0": 1.122, "ωB97M-V": 1.122, "Hartree–Fock": 1.132, "MP2": 1.123, "CCSD(T)": 1.124}, {"member": "Cl", "r²SCAN": 1.144, "LDA": 1.136, "PBE0": 1.143, "ωB97M-V": 1.144, "Hartree–Fock": 1.153, "MP2": 1.144, "CCSD(T)": 1.146}, {"member": "Ar", "r²SCAN": 1.176, "LDA": 1.167, "PBE0": 1.174, "ωB97M-V": 1.176, "Hartree–Fock": 1.186, "MP2": 1.176, "CCSD(T)": 1.178}, {"member": "K", "r²SCAN": 1.184, "LDA": 1.175, "PBE0": 1.183, "ωB97M-V": 1.185, "Hartree–Fock": 1.198, "MP2": 1.185, "CCSD(T)": 1.187}, {"member": "Ca", "r²SCAN": 1.187, "LDA": 1.179, "PBE0": 1.187, "ωB97M-V": 1.19, "Hartree–Fock": 1.203, "MP2": 1.19, "CCSD(T)": 1.192}, {"member": "Sc", "r²SCAN": 1.181, "LDA": 1.171, "PBE0": 1.18, "ωB97M-V": 1.182, "Hartree–Fock": 1.197, "MP2": 1.182, "CCSD(T)": 1.185}, {"member": "Ti", "r²SCAN": 1.177, "LDA": 1.166, "PBE0": 1.176, "ωB97M-V": 1.178, "Hartree–Fock": 1.194, "MP2": 1.176, "CCSD(T)": 1.18}, {"member": "V", "r²SCAN": 1.174, "LDA": 1.163, "PBE0": 1.173, "ωB97M-V": 1.175, "Hartree–Fock": 1.189, "MP2": 1.171, "CCSD(T)": 1.175}, {"member": "Cr", "r²SCAN": 1.173, "LDA": 1.162, "PBE0": 1.173, "ωB97M-V": 1.173, "Hartree–Fock": 1.188, "MP2": 1.171, "CCSD(T)": 1.174}, {"member": "Mn", "r²SCAN": 1.166, "LDA": 1.156, "PBE0": 1.167, "ωB97M-V": 1.169, "Hartree–Fock": 1.188, "MP2": 1.168, "CCSD(T)": 1.171}, {"member": "Fe", "r²SCAN": 1.156, "LDA": 1.147, "PBE0": 1.157, "ωB97M-V": 1.159, "Hartree–Fock": 1.178, "MP2": 1.155, "CCSD(T)": 1.16}, {"member": "Co", "r²SCAN": 1.148, "LDA": 1.14, "PBE0": 1.15, "ωB97M-V": 1.151, "Hartree–Fock": 1.168, "MP2": 1.148, "CCSD(T)": 1.152}, {"member": "Ni", "r²SCAN": 1.145, "LDA": 1.138, "PBE0": 1.145, "ωB97M-V": 1.147, "Hartree–Fock": 1.16, "MP2": 1.144, "CCSD(T)": 1.147}, {"member": "Cu", "r²SCAN": 1.149, "LDA": 1.144, "PBE0": 1.15, "ωB97M-V": 1.151, "Hartree–Fock": 1.156, "MP2": 1.149, "CCSD(T)": 1.15}, {"member": "Zn", "r²SCAN": 1.16, "LDA": 1.155, "PBE0": 1.161, "ωB97M-V": 1.162, "Hartree–Fock": 1.167, "MP2": 1.16, "CCSD(T)": 1.161}, {"member": "Ga", "r²SCAN": 1.163, "LDA": 1.157, "PBE0": 1.164, "ωB97M-V": 1.164, "Hartree–Fock": 1.171, "MP2": 1.162, "CCSD(T)": 1.164}, {"member": "Ge", "r²SCAN": 1.176, "LDA": 1.17, "PBE0": 1.177, "ωB97M-V": 1.177, "Hartree–Fock": 1.185, "MP2": 1.175, "CCSD(T)": 1.177}, {"member": "As", "r²SCAN": 1.192, "LDA": 1.185, "PBE0": 1.192, "ωB97M-V": 1.192, "Hartree–Fock": 1.201, "MP2": 1.191, "CCSD(T)": 1.192}, {"member": "Se", "r²SCAN": 1.21, "LDA": 1.202, "PBE0": 1.209, "ωB97M-V": 1.21, "Hartree–Fock": 1.219, "MP2": 1.209, "CCSD(T)": 1.21}, {"member": "Br", "r²SCAN": 1.231, "LDA": 1.223, "PBE0": 1.23, "ωB97M-V": 1.231, "Hartree–Fock": 1.239, "MP2": 1.232, "CCSD(T)": 1.233}, {"member": "Kr", "r²SCAN": 1.262, "LDA": 1.253, "PBE0": 1.26, "ωB97M-V": 1.262, "Hartree–Fock": 1.27, "MP2": 1.262, "CCSD(T)": 1.264}, {"member": "Rb", "r²SCAN": 1.271, "LDA": 1.263, "PBE0": 1.27, "ωB97M-V": 1.271, "Hartree–Fock": 1.282, "MP2": 1.272, "CCSD(T)": 1.273}, {"member": "Sr", "r²SCAN": 1.28, "LDA": 1.271, "PBE0": 1.279, "ωB97M-V": 1.281, "Hartree–Fock": 1.291, "MP2": 1.281, "CCSD(T)": 1.283}, {"member": "Y", "r²SCAN": 1.278, "LDA": 1.269, "PBE0": 1.276, "ωB97M-V": 1.279, "Hartree–Fock": 1.29, "MP2": 1.278, "CCSD(T)": 1.281}, {"member": "Zr", "r²SCAN": 1.275, "LDA": 1.266, "PBE0": 1.273, "ωB97M-V": 1.276, "Hartree–Fock": 1.287, "MP2": 1.274, "CCSD(T)": 1.277}, {"member": "Nb", "r²SCAN": 1.275, "LDA": 1.264, "PBE0": 1.273, "ωB97M-V": 1.273, "Hartree–Fock": 1.289, "MP2": 1.271, "CCSD(T)": 1.275}, {"member": "Mo", "r²SCAN": 1.276, "LDA": 1.264, "PBE0": 1.274, "ωB97M-V": 1.274, "Hartree–Fock": 1.292, "MP2": 1.272, "CCSD(T)": 1.275}, {"member": "Tc", "r²SCAN": 1.272, "LDA": 1.261, "PBE0": 1.27, "ωB97M-V": 1.272, "Hartree–Fock": 1.29, "MP2": 1.268, "CCSD(T)": 1.273}, {"member": "Ru", "r²SCAN": 1.27, "LDA": 1.26, "PBE0": 1.269, "ωB97M-V": 1.27, "Hartree–Fock": 1.284, "MP2": 1.268, "CCSD(T)": 1.271}, {"member": "Rh", "r²SCAN": 1.269, "LDA": 1.26, "PBE0": 1.269, "ωB97M-V": 1.27, "Hartree–Fock": 1.283, "MP2": 1.267, "CCSD(T)": 1.271}, {"member": "Pd", "r²SCAN": 1.273, "LDA": 1.266, "PBE0": 1.274, "ωB97M-V": 1.276, "Hartree–Fock": 1.283, "MP2": 1.273, "CCSD(T)": 1.275}, {"member": "Ag", "r²SCAN": 1.281, "LDA": 1.274, "PBE0": 1.281, "ωB97M-V": 1.282, "Hartree–Fock": 1.291, "MP2": 1.28, "CCSD(T)": 1.282}, {"member": "Cd", "r²SCAN": 1.289, "LDA": 1.282, "PBE0": 1.289, "ωB97M-V": 1.29, "Hartree–Fock": 1.297, "MP2": 1.288, "CCSD(T)": 1.29}, {"member": "In", "r²SCAN": 1.287, "LDA": 1.28, "PBE0": 1.287, "ωB97M-V": 1.288, "Hartree–Fock": 1.297, "MP2": 1.285, "CCSD(T)": 1.288}, {"member": "Sn", "r²SCAN": 1.295, "LDA": 1.287, "PBE0": 1.294, "ωB97M-V": 1.295, "Hartree–Fock": 1.304, "MP2": 1.293, "CCSD(T)": 1.296}, {"member": "Sb", "r²SCAN": 1.305, "LDA": 1.296, "PBE0": 1.304, "ωB97M-V": 1.305, "Hartree–Fock": 1.315, "MP2": 1.303, "CCSD(T)": 1.305}, {"member": "Te", "r²SCAN": 1.317, "LDA": 1.309, "PBE0": 1.316, "ωB97M-V": 1.317, "Hartree–Fock": 1.327, "MP2": 1.316, "CCSD(T)": 1.318}, {"member": "I", "r²SCAN": 1.333, "LDA": 1.324, "PBE0": 1.332, "ωB97M-V": 1.333, "Hartree–Fock": 1.342, "MP2": 1.331, "CCSD(T)": 1.334}, {"member": "Xe", "r²SCAN": 1.357, "LDA": 1.348, "PBE0": 1.355, "ωB97M-V": 1.357, "Hartree–Fock": 1.367, "MP2": 1.356, "CCSD(T)": 1.358}, {"member": "Cs", "r²SCAN": 1.36, "LDA": 1.35, "PBE0": 1.358, "ωB97M-V": 1.36, "Hartree–Fock": 1.373, "MP2": 1.362, "CCSD(T)": 1.364}, {"member": "Ba", "r²SCAN": 1.362, "LDA": 1.353, "PBE0": 1.361, "ωB97M-V": 1.363, "Hartree–Fock": 1.377, "MP2": 1.366, "CCSD(T)": 1.368}, {"member": "La", "r²SCAN": 1.353, "LDA": 1.342, "PBE0": 1.352, "ωB97M-V": 1.354, "Hartree–Fock": 1.373, "MP2": 1.358, "CCSD(T)": 1.361}, {"member": "Lu", "r²SCAN": 1.291, "LDA": 1.285, "PBE0": 1.292, "ωB97M-V": 1.294, "Hartree–Fock": 1.304, "MP2": 1.29, "CCSD(T)": 1.295}, {"member": "Hf", "r²SCAN": 1.295, "LDA": 1.288, "PBE0": 1.296, "ωB97M-V": 1.298, "Hartree–Fock": 1.308, "MP2": 1.294, "CCSD(T)": 1.298}, {"member": "Ta", "r²SCAN": 1.3, "LDA": 1.291, "PBE0": 1.3, "ωB97M-V": 1.301, "Hartree–Fock": 1.313, "MP2": 1.297, "CCSD(T)": 1.301}, {"member": "W", "r²SCAN": 1.305, "LDA": 1.294, "PBE0": 1.304, "ωB97M-V": 1.304, "Hartree–Fock": 1.321, "MP2": 1.301, "CCSD(T)": 1.304}, {"member": "Re", "r²SCAN": 1.305, "LDA": 1.295, "PBE0": 1.305, "ωB97M-V": 1.307, "Hartree–Fock": 1.324, "MP2": 1.308, "CCSD(T)": 1.311}, {"member": "Os", "r²SCAN": 1.307, "LDA": 1.297, "PBE0": 1.306, "ωB97M-V": 1.308, "Hartree–Fock": 1.323, "MP2": 1.308, "CCSD(T)": 1.311}, {"member": "Ir", "r²SCAN": 1.309, "LDA": 1.301, "PBE0": 1.309, "ωB97M-V": 1.311, "Hartree–Fock": 1.324, "MP2": 1.31, "CCSD(T)": 1.313}, {"member": "Pt", "r²SCAN": 1.315, "LDA": 1.308, "PBE0": 1.315, "ωB97M-V": 1.317, "Hartree–Fock": 1.327, "MP2": 1.315, "CCSD(T)": 1.318}, {"member": "Au", "r²SCAN": 1.326, "LDA": 1.319, "PBE0": 1.327, "ωB97M-V": 1.328, "Hartree–Fock": 1.337, "MP2": 1.326, "CCSD(T)": 1.329}, {"member": "Hg", "r²SCAN": 1.339, "LDA": 1.332, "PBE0": 1.339, "ωB97M-V": 1.339, "Hartree–Fock": 1.347, "MP2": 1.338, "CCSD(T)": 1.341}, {"member": "Tl", "r²SCAN": 1.339, "LDA": 1.331, "PBE0": 1.338, "ωB97M-V": 1.339, "Hartree–Fock": 1.348, "MP2": 1.337, "CCSD(T)": 1.339}, {"member": "Pb", "r²SCAN": 1.347, "LDA": 1.339, "PBE0": 1.346, "ωB97M-V": 1.347, "Hartree–Fock": 1.357, "MP2": 1.346, "CCSD(T)": 1.348}, {"member": "Bi", "r²SCAN": 1.358, "LDA": 1.348, "PBE0": 1.356, "ωB97M-V": 1.357, "Hartree–Fock": 1.368, "MP2": 1.356, "CCSD(T)": 1.358}], "agreement": {"margin": 0.005, "all methods but Hartree–Fock": {"on_each_member's_sign": {"agree": 70, "disagree": 0}, "on_each_pair's_order": {"agree": 2300, "disagree": 0, "too_close_to_tell": 115}}, "all methods": {"on_each_member's_sign": {"agree": 70, "disagree": 0}, "on_each_pair's_order": {"agree": 2282, "disagree": 3, "too_close_to_tell": 130}}, "LDA against r²SCAN": {"on_each_member's_sign": {"agree": 70, "disagree": 0}, "on_each_pair's_order": {"agree": 2313, "disagree": 0, "too_close_to_tell": 102}, "mean_difference": -0.00803, "mean_absolute_difference_as_percent_of_the_mean_size": 0.7, "mean_absolute_difference_in_changes_between_members_as_percent_of_their_mean_size": 1.3}, "PBE0 against r²SCAN": {"on_each_member's_sign": {"agree": 70, "disagree": 0}, "on_each_pair's_order": {"agree": 2317, "disagree": 0, "too_close_to_tell": 98}, "mean_difference": -0.000557, "mean_absolute_difference_as_percent_of_the_mean_size": 0.1, "mean_absolute_difference_in_changes_between_members_as_percent_of_their_mean_size": 0.6}, "ωB97M-V against r²SCAN": {"on_each_member's_sign": {"agree": 70, "disagree": 0}, "on_each_pair's_order": {"agree": 2316, "disagree": 0, "too_close_to_tell": 99}, "mean_difference": 0.000643, "mean_absolute_difference_as_percent_of_the_mean_size": 0.1, "mean_absolute_difference_in_changes_between_members_as_percent_of_their_mean_size": 0.8}, "MP2 against r²SCAN": {"on_each_member's_sign": {"agree": 70, "disagree": 0}, "on_each_pair's_order": {"agree": 2312, "disagree": 0, "too_close_to_tell": 103}, "mean_difference": -0.000386, "mean_absolute_difference_as_percent_of_the_mean_size": 0.1, "mean_absolute_difference_in_changes_between_members_as_percent_of_their_mean_size": 1.1}, "CCSD(T) against r²SCAN": {"on_each_member's_sign": {"agree": 70, "disagree": 0}, "on_each_pair's_order": {"agree": 2310, "disagree": 0, "too_close_to_tell": 105}, "mean_difference": 0.00187, "mean_absolute_difference_as_percent_of_the_mean_size": 0.2, "mean_absolute_difference_in_changes_between_members_as_percent_of_their_mean_size": 1.1}, "Hartree–Fock against r²SCAN": {"on_each_member's_sign": {"agree": 70, "disagree": 0}, "on_each_pair's_order": {"agree": 2296, "disagree": 1, "too_close_to_tell": 118}, "mean_difference": 0.0113, "mean_absolute_difference_as_percent_of_the_mean_size": 0.9, "mean_absolute_difference_in_changes_between_members_as_percent_of_their_mean_size": 2.8}}}, {"quantity": "the closest approach at 100 eV less the ZBL formula's, in % of that", "methods_and_checks": [{"for": ["H", "He", "Li", "Be", "B", "C", "N", "O", "F", "Ne", "Na", "Mg", "Al", "Si", "P", "S", "Cl", "Ar", "K", "Ca", "Sc", "Ti", "V", "Cr", "Mn", "Fe", "Co", "Ni", "Cu", "Zn", "Ga", "Ge", "As", "Se", "Br", "Kr", "Rb", "Sr", "Y", "Zr", "Nb", "Mo", "Ru", "Rh", "Pd", "Ag", "Cd", "In", "Sn", "Sb", "Te", "I", "Xe", "Cs", "Ba", "La", "Lu", "Hf", "Ta", "W", "Re", "Os", "Ir", "Pt", "Au", "Hg", "Tl", "Pb", "Bi"], "about": "All-electron calculations in PySCF, spin-unrestricted, with scalar relativity (spin-free X2C), Gaussian nuclei, density fitting and no spin–orbit coupling. The basis is Dyall's uncontracted all-electron triple-zeta one, to which we added even-tempered diffuse functions, and d and f functions in its gaps. It has no counterpoise correction. Of the functionals, r²SCAN is the main one, and only ωB97M-V has a term for dispersion. At each distance r²SCAN searched the spins and the numbers of filled σ, π, δ and φ orbitals, in the like double-zeta basis, with real orbitals and the symmetry C2v. It moved one electron at a time, tried the neighbouring distances' configurations and orbitals, and tried opposite spins on the two atoms. The other methods ranked up to twelve of its configurations within 2 eV of its lowest, in that basis. Its own lowest few and each of theirs were then run in the triple-zeta basis, where each method gives its lowest. They all start from r²SCAN's orbitals, so they can miss a state that it puts higher or lacks, as where Hartree–Fock would part the two spins further, or slide into another of the same symmetry. No solution's stability was tested, so one may be a saddle point, and too high. For each free atom, up to eight within 2 eV were run in every method. A d-block atom was also run from every high-spin filling of its s and d orbitals, and of their hybrids. Under about 100 eV, Hartree–Fock then made a like search of its own for the pair, and gives the lower of its two results. MP2 and CCSD(T) weren't run on that search's states. The turning point of a head-on collision with that energy in the centre-of-mass frame, by interpolating each method's energies. MP2 and CCSD(T) freeze the inner shells of heavy pairs. Hartree–Fock has no correlation, so it's also tallied apart. Pairs of noble gases missed our check against 26 curves of 14 pairs, which were fitted to the scattering of fast beams between 1954 and 1974, and mostly come from one review (Leonas, Sov. Phys. Usp. 15, 266 (1973)). At the middles of those curves, from 0.4 to 78 eV, r²SCAN's closest approach is off by a mean 5.4% (the mark was 5%, the signed mean is +3.7% and the worst 13%), CCSD(T)'s by 5.4% and the ZBL formula's by 9.7%. In its changes between pairs, of a mean 0.61 Å, r²SCAN is off by 21% (the mark was a third), with the right sign in 219 of the 222 over 0.1 Å. Other pairs are unchecked."}, {"for": ["Tc"], "about": "All-electron calculations in PySCF, spin-unrestricted, with scalar relativity (spin-free X2C), Gaussian nuclei, density fitting and no spin–orbit coupling. The basis is Dyall's uncontracted all-electron triple-zeta one, to which we added even-tempered diffuse functions, and d and f functions in its gaps. It has no counterpoise correction. Of the functionals, r²SCAN is the main one, and only ωB97M-V has a term for dispersion. At each distance r²SCAN searched the spins and the numbers of filled σ, π, δ and φ orbitals, in the like double-zeta basis, with real orbitals and the symmetry C2v. It moved one electron at a time, tried the neighbouring distances' configurations and orbitals, and tried opposite spins on the two atoms. The other methods ranked up to twelve of its configurations within 2 eV of its lowest, in that basis. Its own lowest few and each of theirs were then run in the triple-zeta basis, where each method gives its lowest. They all start from r²SCAN's orbitals, so they can miss a state that it puts higher or lacks, as where Hartree–Fock would part the two spins further, or slide into another of the same symmetry. No solution's stability was tested, so one may be a saddle point, and too high. For each free atom, up to eight within 2 eV were run in every method. A d-block atom was also run from every high-spin filling of its s and d orbitals, and of their hybrids. Under about 100 eV, Hartree–Fock then made a like search of its own for the pair, and gives the lower of its two results. MP2 and CCSD(T) weren't run on that search's states. Since r²SCAN doesn't keep Tc's d⁵s², every method, with MP2 and CCSD(T), was also run under about 15 eV from the free atoms' Hartree–Fock orbitals, with Tc in that state and any spins opposed, and gives its lowest result. The turning point of a head-on collision with that energy in the centre-of-mass frame, by interpolating each method's energies. MP2 and CCSD(T) freeze the inner shells of heavy pairs. Hartree–Fock has no correlation, so it's also tallied apart. Pairs of noble gases missed our check against 26 curves of 14 pairs, which were fitted to the scattering of fast beams between 1954 and 1974, and mostly come from one review (Leonas, Sov. Phys. Usp. 15, 266 (1973)). At the middles of those curves, from 0.4 to 78 eV, r²SCAN's closest approach is off by a mean 5.4% (the mark was 5%, the signed mean is +3.7% and the worst 13%), CCSD(T)'s by 5.4% and the ZBL formula's by 9.7%. In its changes between pairs, of a mean 0.61 Å, r²SCAN is off by 21% (the mark was a third), with the right sign in 219 of the 222 over 0.1 Å. Other pairs are unchecked."}], "members": [{"member": "H", "r²SCAN": -7.8, "LDA": -8.1, "PBE0": -7.8, "ωB97M-V": -7.9, "Hartree–Fock": -7.5, "MP2": -7.9, "CCSD(T)": -7.9}, {"member": "He", "r²SCAN": -3.9, "LDA": -4.5, "PBE0": -4.0, "ωB97M-V": -4.0, "Hartree–Fock": -3.4, "MP2": -4.0, "CCSD(T)": -3.9}, {"member": "Li", "r²SCAN": -2.3, "LDA": -3.0, "PBE0": -2.4, "ωB97M-V": -2.4, "Hartree–Fock": -1.5, "MP2": -2.3, "CCSD(T)": -2.3}, {"member": "Be", "r²SCAN": -2.7, "LDA": -3.3, "PBE0": -2.7, "ωB97M-V": -2.7, "Hartree–Fock": -2.0, "MP2": -2.5, "CCSD(T)": -2.4}, {"member": "B", "r²SCAN": -4.5, "LDA": -5.1, "PBE0": -4.5, "ωB97M-V": -4.5, "Hartree–Fock": -3.7, "MP2": -4.5, "CCSD(T)": -4.3}, {"member": "C", "r²SCAN": -4.4, "LDA": -5.2, "PBE0": -4.5, "ωB97M-V": -4.4, "Hartree–Fock": -3.5, "MP2": -4.5, "CCSD(T)": -4.3}, {"member": "N", "r²SCAN": -4.2, "LDA": -4.9, "PBE0": -4.3, "ωB97M-V": -4.2, "Hartree–Fock": -3.1, "MP2": -4.1, "CCSD(T)": -4.0}, {"member": "O", "r²SCAN": -4.7, "LDA": -5.4, "PBE0": -4.8, "ωB97M-V": -4.6, "Hartree–Fock": -3.8, "MP2": -4.7, "CCSD(T)": -4.5}, {"member": "F", "r²SCAN": -4.3, "LDA": -5.0, "PBE0": -4.4, "ωB97M-V": -4.3, "Hartree–Fock": -3.6, "MP2": -4.3, "CCSD(T)": -4.2}, {"member": "Ne", "r²SCAN": -2.3, "LDA": -3.0, "PBE0": -2.4, "ωB97M-V": -2.4, "Hartree–Fock": -1.9, "MP2": -2.3, "CCSD(T)": -2.3}, {"member": "Na", "r²SCAN": -1.9, "LDA": -2.6, "PBE0": -2.0, "ωB97M-V": -2.0, "Hartree–Fock": -1.3, "MP2": -1.9, "CCSD(T)": -1.9}, {"member": "Mg", "r²SCAN": -1.7, "LDA": -2.2, "PBE0": -1.7, "ωB97M-V": -1.6, "Hartree–Fock": -1.1, "MP2": -1.7, "CCSD(T)": -1.6}, {"member": "Al", "r²SCAN": -2.3, "LDA": -2.9, "PBE0": -2.3, "ωB97M-V": -2.3, "Hartree–Fock": -1.6, "MP2": -2.1, "CCSD(T)": -2.1}, {"member": "Si", "r²SCAN": -2.1, "LDA": -2.7, "PBE0": -2.1, "ωB97M-V": -2.1, "Hartree–Fock": -1.4, "MP2": -2.0, "CCSD(T)": -1.9}, {"member": "P", "r²SCAN": -1.6, "LDA": -2.3, "PBE0": -1.7, "ωB97M-V": -1.7, "Hartree–Fock": -0.8, "MP2": -1.6, "CCSD(T)": -1.5}, {"member": "S", "r²SCAN": -0.9, "LDA": -1.6, "PBE0": -1.0, "ωB97M-V": -0.9, "Hartree–Fock": -0.1, "MP2": -0.9, "CCSD(T)": -0.8}, {"member": "Cl", "r²SCAN": 0.0, "LDA": -0.7, "PBE0": -0.1, "ωB97M-V": 0.1, "Hartree–Fock": 0.9, "MP2": 0.0, "CCSD(T)": 0.2}, {"member": "Ar", "r²SCAN": 1.9, "LDA": 1.2, "PBE0": 1.8, "ωB97M-V": 2.0, "Hartree–Fock": 2.8, "MP2": 2.0, "CCSD(T)": 2.1}, {"member": "K", "r²SCAN": 1.8, "LDA": 1.1, "PBE0": 1.8, "ωB97M-V": 1.9, "Hartree–Fock": 3.0, "MP2": 1.9, "CCSD(T)": 2.1}, {"member": "Ca", "r²SCAN": 1.3, "LDA": 0.6, "PBE0": 1.3, "ωB97M-V": 1.6, "Hartree–Fock": 2.7, "MP2": 1.6, "CCSD(T)": 1.8}, {"member": "Sc", "r²SCAN": 0.1, "LDA": -0.7, "PBE0": 0.0, "ωB97M-V": 0.2, "Hartree–Fock": 1.5, "MP2": 0.2, "CCSD(T)": 0.4}, {"member": "Ti", "r²SCAN": -0.9, "LDA": -1.8, "PBE0": -1.0, "ωB97M-V": -0.8, "Hartree–Fock": 0.5, "MP2": -1.0, "CCSD(T)": -0.7}, {"member": "V", "r²SCAN": -1.8, "LDA": -2.6, "PBE0": -1.8, "ωB97M-V": -1.7, "Hartree–Fock": -0.5, "MP2": -2.0, "CCSD(T)": -1.6}, {"member": "Cr", "r²SCAN": -2.4, "LDA": -3.3, "PBE0": -2.4, "ωB97M-V": -2.4, "Hartree–Fock": -1.1, "MP2": -2.6, "CCSD(T)": -2.3}, {"member": "Mn", "r²SCAN": -3.5, "LDA": -4.4, "PBE0": -3.4, "ωB97M-V": -3.3, "Hartree–Fock": -1.7, "MP2": -3.4, "CCSD(T)": -3.1}, {"member": "Fe", "r²SCAN": -4.9, "LDA": -5.7, "PBE0": -4.8, "ωB97M-V": -4.7, "Hartree–Fock": -3.0, "MP2": -5.0, "CCSD(T)": -4.5}, {"member": "Co", "r²SCAN": -6.0, "LDA": -6.7, "PBE0": -5.9, "ωB97M-V": -5.7, "Hartree–Fock": -4.4, "MP2": -6.0, "CCSD(T)": -5.7}, {"member": "Ni", "r²SCAN": -6.7, "LDA": -7.3, "PBE0": -6.7, "ωB97M-V": -6.6, "Hartree–Fock": -5.5, "MP2": -6.8, "CCSD(T)": -6.6}, {"member": "Cu", "r²SCAN": -6.8, "LDA": -7.2, "PBE0": -6.7, "ωB97M-V": -6.7, "Hartree–Fock": -6.2, "MP2": -6.8, "CCSD(T)": -6.7}, {"member": "Zn", "r²SCAN": -6.3, "LDA": -6.7, "PBE0": -6.3, "ωB97M-V": -6.2, "Hartree–Fock": -5.8, "MP2": -6.4, "CCSD(T)": -6.3}, {"member": "Ga", "r²SCAN": -6.5, "LDA": -7.0, "PBE0": -6.5, "ωB97M-V": -6.4, "Hartree–Fock": -5.9, "MP2": -6.6, "CCSD(T)": -6.4}, {"member": "Ge", "r²SCAN": -5.8, "LDA": -6.3, "PBE0": -5.8, "ωB97M-V": -5.7, "Hartree–Fock": -5.2, "MP2": -5.9, "CCSD(T)": -5.8}, {"member": "As", "r²SCAN": -4.9, "LDA": -5.5, "PBE0": -4.9, "ωB97M-V": -4.9, "Hartree–Fock": -4.2, "MP2": -5.0, "CCSD(T)": -4.9}, {"member": "Se", "r²SCAN": -3.9, "LDA": -4.5, "PBE0": -3.9, "ωB97M-V": -3.9, "Hartree–Fock": -3.2, "MP2": -4.0, "CCSD(T)": -3.8}, {"member": "Br", "r²SCAN": -2.6, "LDA": -3.2, "PBE0": -2.6, "ωB97M-V": -2.5, "Hartree–Fock": -1.9, "MP2": -2.5, "CCSD(T)": -2.4}, {"member": "Kr", "r²SCAN": -0.5, "LDA": -1.1, "PBE0": -0.6, "ωB97M-V": -0.5, "Hartree–Fock": 0.2, "MP2": -0.4, "CCSD(T)": -0.3}, {"member": "Rb", "r²SCAN": -0.1, "LDA": -0.7, "PBE0": -0.2, "ωB97M-V": -0.1, "Hartree–Fock": 0.8, "MP2": 0.0, "CCSD(T)": 0.1}, {"member": "Sr", "r²SCAN": 0.3, "LDA": -0.4, "PBE0": 0.2, "ωB97M-V": 0.4, "Hartree–Fock": 1.2, "MP2": 0.4, "CCSD(T)": 0.5}, {"member": "Y", "r²SCAN": -0.2, "LDA": -0.9, "PBE0": -0.3, "ωB97M-V": -0.1, "Hartree–Fock": 0.8, "MP2": -0.2, "CCSD(T)": 0.1}, {"member": "Zr", "r²SCAN": -0.7, "LDA": -1.5, "PBE0": -0.8, "ωB97M-V": -0.7, "Hartree–Fock": 0.2, "MP2": -0.8, "CCSD(T)": -0.5}, {"member": "Nb", "r²SCAN": -1.0, "LDA": -1.9, "PBE0": -1.2, "ωB97M-V": -1.2, "Hartree–Fock": 0.1, "MP2": -1.3, "CCSD(T)": -1.0}, {"member": "Mo", "r²SCAN": -1.3, "LDA": -2.2, "PBE0": -1.4, "ωB97M-V": -1.4, "Hartree–Fock": 0.0, "MP2": -1.5, "CCSD(T)": -1.3}, {"member": "Tc", "r²SCAN": -1.8, "LDA": -2.7, "PBE0": -1.9, "ωB97M-V": -1.8, "Hartree–Fock": -0.4, "MP2": -2.1, "CCSD(T)": -1.8}, {"member": "Ru", "r²SCAN": -2.3, "LDA": -3.0, "PBE0": -2.3, "ωB97M-V": -2.2, "Hartree–Fock": -1.1, "MP2": -2.4, "CCSD(T)": -2.1}, {"member": "Rh", "r²SCAN": -2.6, "LDA": -3.2, "PBE0": -2.6, "ωB97M-V": -2.5, "Hartree–Fock": -1.5, "MP2": -2.7, "CCSD(T)": -2.4}, {"member": "Pd", "r²SCAN": -2.5, "LDA": -3.0, "PBE0": -2.5, "ωB97M-V": -2.3, "Hartree–Fock": -1.7, "MP2": -2.6, "CCSD(T)": -2.4}, {"member": "Ag", "r²SCAN": -2.1, "LDA": -2.7, "PBE0": -2.2, "ωB97M-V": -2.1, "Hartree–Fock": -1.4, "MP2": -2.2, "CCSD(T)": -2.1}, {"member": "Cd", "r²SCAN": -1.8, "LDA": -2.3, "PBE0": -1.8, "ωB97M-V": -1.7, "Hartree–Fock": -1.2, "MP2": -1.9, "CCSD(T)": -1.7}, {"member": "In", "r²SCAN": -2.2, "LDA": -2.7, "PBE0": -2.2, "ωB97M-V": -2.1, "Hartree–Fock": -1.4, "MP2": -2.3, "CCSD(T)": -2.1}, {"member": "Sn", "r²SCAN": -1.8, "LDA": -2.4, "PBE0": -1.9, "ωB97M-V": -1.8, "Hartree–Fock": -1.1, "MP2": -1.9, "CCSD(T)": -1.7}, {"member": "Sb", "r²SCAN": -1.2, "LDA": -1.9, "PBE0": -1.3, "ωB97M-V": -1.3, "Hartree–Fock": -0.5, "MP2": -1.4, "CCSD(T)": -1.2}, {"member": "Te", "r²SCAN": -0.5, "LDA": -1.2, "PBE0": -0.6, "ωB97M-V": -0.5, "Hartree–Fock": 0.2, "MP2": -0.7, "CCSD(T)": -0.5}, {"member": "I", "r²SCAN": 0.4, "LDA": -0.2, "PBE0": 0.3, "ωB97M-V": 0.4, "Hartree–Fock": 1.1, "MP2": 0.3, "CCSD(T)": 0.5}, {"member": "Xe", "r²SCAN": 2.0, "LDA": 1.3, "PBE0": 1.9, "ωB97M-V": 2.0, "Hartree–Fock": 2.8, "MP2": 1.9, "CCSD(T)": 2.1}, {"member": "Cs", "r²SCAN": 2.0, "LDA": 1.3, "PBE0": 1.9, "ωB97M-V": 2.0, "Hartree–Fock": 3.0, "MP2": 2.2, "CCSD(T)": 2.3}, {"member": "Ba", "r²SCAN": 1.9, "LDA": 1.3, "PBE0": 1.9, "ωB97M-V": 2.1, "Hartree–Fock": 3.1, "MP2": 2.3, "CCSD(T)": 2.4}, {"member": "La", "r²SCAN": 1.1, "LDA": 0.3, "PBE0": 1.1, "ωB97M-V": 1.2, "Hartree–Fock": 2.6, "MP2": 1.5, "CCSD(T)": 1.7}, {"member": "Lu", "r²SCAN": -5.7, "LDA": -6.2, "PBE0": -5.7, "ωB97M-V": -5.5, "Hartree–Fock": -4.8, "MP2": -5.8, "CCSD(T)": -5.5}, {"member": "Hf", "r²SCAN": -5.6, "LDA": -6.2, "PBE0": -5.6, "ωB97M-V": -5.4, "Hartree–Fock": -4.7, "MP2": -5.7, "CCSD(T)": -5.4}, {"member": "Ta", "r²SCAN": -5.4, "LDA": -6.1, "PBE0": -5.4, "ωB97M-V": -5.3, "Hartree–Fock": -4.4, "MP2": -5.6, "CCSD(T)": -5.3}, {"member": "W", "r²SCAN": -5.2, "LDA": -6.0, "PBE0": -5.2, "ωB97M-V": -5.2, "Hartree–Fock": -4.0, "MP2": -5.5, "CCSD(T)": -5.2}, {"member": "Re", "r²SCAN": -5.3, "LDA": -6.0, "PBE0": -5.3, "ωB97M-V": -5.2, "Hartree–Fock": -3.9, "MP2": -5.1, "CCSD(T)": -4.9}, {"member": "Os", "r²SCAN": -5.3, "LDA": -6.0, "PBE0": -5.3, "ωB97M-V": -5.2, "Hartree–Fock": -4.1, "MP2": -5.2, "CCSD(T)": -5.0}, {"member": "Ir", "r²SCAN": -5.2, "LDA": -5.9, "PBE0": -5.2, "ωB97M-V": -5.1, "Hartree–Fock": -4.2, "MP2": -5.2, "CCSD(T)": -5.0}, {"member": "Pt", "r²SCAN": -4.9, "LDA": -5.5, "PBE0": -4.9, "ωB97M-V": -4.8, "Hartree–Fock": -4.1, "MP2": -4.9, "CCSD(T)": -4.7}, {"member": "Au", "r²SCAN": -4.2, "LDA": -4.7, "PBE0": -4.2, "ωB97M-V": -4.1, "Hartree–Fock": -3.5, "MP2": -4.2, "CCSD(T)": -4.1}, {"member": "Hg", "r²SCAN": -3.4, "LDA": -4.0, "PBE0": -3.5, "ωB97M-V": -3.4, "Hartree–Fock": -2.9, "MP2": -3.5, "CCSD(T)": -3.3}, {"member": "Tl", "r²SCAN": -3.6, "LDA": -4.2, "PBE0": -3.7, "ωB97M-V": -3.6, "Hartree–Fock": -3.0, "MP2": -3.7, "CCSD(T)": -3.5}, {"member": "Pb", "r²SCAN": -3.1, "LDA": -3.7, "PBE0": -3.2, "ωB97M-V": -3.1, "Hartree–Fock": -2.4, "MP2": -3.2, "CCSD(T)": -3.1}, {"member": "Bi", "r²SCAN": -2.4, "LDA": -3.1, "PBE0": -2.6, "ωB97M-V": -2.5, "Hartree–Fock": -1.8, "MP2": -2.6, "CCSD(T)": -2.5}], "agreement": {"margin": 0.5, "all methods but Hartree–Fock": {"on_each_member's_sign": {"agree": 60, "disagree": 0, "too_close_to_tell": 10}, "on_each_pair's_order": {"agree": 2029, "disagree": 0, "too_close_to_tell": 386}}, "all methods": {"on_each_member's_sign": {"agree": 53, "disagree": 4, "too_close_to_tell": 13}, "on_each_pair's_order": {"agree": 1973, "disagree": 3, "too_close_to_tell": 439}}, "LDA against r²SCAN": {"on_each_member's_sign": {"agree": 61, "disagree": 0, "too_close_to_tell": 9}, "on_each_pair's_order": {"agree": 2069, "disagree": 0, "too_close_to_tell": 346}, "mean_difference": -0.66, "mean_absolute_difference_as_percent_of_the_mean_size": 22.1, "mean_absolute_difference_in_changes_between_members_as_percent_of_their_mean_size": 4.8}, "PBE0 against r²SCAN": {"on_each_member's_sign": {"agree": 62, "disagree": 0, "too_close_to_tell": 8}, "on_each_pair's_order": {"agree": 2087, "disagree": 0, "too_close_to_tell": 328}, "mean_difference": -0.0443, "mean_absolute_difference_as_percent_of_the_mean_size": 1.9, "mean_absolute_difference_in_changes_between_members_as_percent_of_their_mean_size": 2.4}, "ωB97M-V against r²SCAN": {"on_each_member's_sign": {"agree": 62, "disagree": 0, "too_close_to_tell": 8}, "on_each_pair's_order": {"agree": 2075, "disagree": 0, "too_close_to_tell": 340}, "mean_difference": 0.0486, "mean_absolute_difference_as_percent_of_the_mean_size": 2.7, "mean_absolute_difference_in_changes_between_members_as_percent_of_their_mean_size": 3.7}, "MP2 against r²SCAN": {"on_each_member's_sign": {"agree": 62, "disagree": 0, "too_close_to_tell": 8}, "on_each_pair's_order": {"agree": 2073, "disagree": 0, "too_close_to_tell": 342}, "mean_difference": -0.0271, "mean_absolute_difference_as_percent_of_the_mean_size": 3.8, "mean_absolute_difference_in_changes_between_members_as_percent_of_their_mean_size": 5.5}, "CCSD(T) against r²SCAN": {"on_each_member's_sign": {"agree": 61, "disagree": 0, "too_close_to_tell": 9}, "on_each_pair's_order": {"agree": 2074, "disagree": 0, "too_close_to_tell": 341}, "mean_difference": 0.153, "mean_absolute_difference_as_percent_of_the_mean_size": 5.3, "mean_absolute_difference_in_changes_between_members_as_percent_of_their_mean_size": 5.4}, "Hartree–Fock against r²SCAN": {"on_each_member's_sign": {"agree": 54, "disagree": 0, "too_close_to_tell": 16}, "on_each_pair's_order": {"agree": 2019, "disagree": 1, "too_close_to_tell": 395}, "mean_difference": 0.917, "mean_absolute_difference_as_percent_of_the_mean_size": 30.7, "mean_absolute_difference_in_changes_between_members_as_percent_of_their_mean_size": 13.0}}}, {"quantity": "the closest approach at 1000 eV, in Å", "methods_and_checks": [{"for": ["H", "He", "Li", "Be", "B", "C", "N", "O", "F", "Ne", "Na", "Mg", "Al", "Si", "P", "S", "Cl", "Ar", "K", "Ca", "Sc", "Ti", "V", "Cr", "Mn", "Fe", "Co", "Ni", "Cu", "Zn", "Ga", "Ge", "As", "Se", "Br", "Kr", "Rb", "Sr", "Y", "Zr", "Nb", "Mo", "Ru", "Rh", "Pd", "Ag", "Cd", "In", "Sn", "Sb", "Te", "I", "Xe", "Cs", "Ba", "La", "Lu", "Hf", "Ta", "W", "Re", "Os", "Ir", "Pt", "Au", "Hg", "Tl", "Pb", "Bi"], "about": "All-electron calculations in PySCF, spin-unrestricted, with scalar relativity (spin-free X2C), Gaussian nuclei, density fitting and no spin–orbit coupling. The basis is Dyall's uncontracted all-electron triple-zeta one, to which we added even-tempered diffuse functions, and d and f functions in its gaps. It has no counterpoise correction. Of the functionals, r²SCAN is the main one, and only ωB97M-V has a term for dispersion. At each distance r²SCAN searched the spins and the numbers of filled σ, π, δ and φ orbitals, in the like double-zeta basis, with real orbitals and the symmetry C2v. It moved one electron at a time, tried the neighbouring distances' configurations and orbitals, and tried opposite spins on the two atoms. The other methods ranked up to twelve of its configurations within 2 eV of its lowest, in that basis. Its own lowest few and each of theirs were then run in the triple-zeta basis, where each method gives its lowest. They all start from r²SCAN's orbitals, so they can miss a state that it puts higher or lacks, as where Hartree–Fock would part the two spins further, or slide into another of the same symmetry. No solution's stability was tested, so one may be a saddle point, and too high. For each free atom, up to eight within 2 eV were run in every method. A d-block atom was also run from every high-spin filling of its s and d orbitals, and of their hybrids. Under about 100 eV, Hartree–Fock then made a like search of its own for the pair, and gives the lower of its two results. MP2 and CCSD(T) weren't run on that search's states. The turning point of a head-on collision with that energy in the centre-of-mass frame, by interpolating each method's energies. MP2 and CCSD(T) freeze the inner shells of heavy pairs. Hartree–Fock has no correlation, so it's also tallied apart. Pairs of noble gases missed our check against 26 curves of 14 pairs, which were fitted to the scattering of fast beams between 1954 and 1974, and mostly come from one review (Leonas, Sov. Phys. Usp. 15, 266 (1973)). At the middles of those curves, from 0.4 to 78 eV, r²SCAN's closest approach is off by a mean 5.4% (the mark was 5%, the signed mean is +3.7% and the worst 13%), CCSD(T)'s by 5.4% and the ZBL formula's by 9.7%. In its changes between pairs, of a mean 0.61 Å, r²SCAN is off by 21% (the mark was a third), with the right sign in 219 of the 222 over 0.1 Å. Other pairs are unchecked."}, {"for": ["Tc"], "about": "All-electron calculations in PySCF, spin-unrestricted, with scalar relativity (spin-free X2C), Gaussian nuclei, density fitting and no spin–orbit coupling. The basis is Dyall's uncontracted all-electron triple-zeta one, to which we added even-tempered diffuse functions, and d and f functions in its gaps. It has no counterpoise correction. Of the functionals, r²SCAN is the main one, and only ωB97M-V has a term for dispersion. At each distance r²SCAN searched the spins and the numbers of filled σ, π, δ and φ orbitals, in the like double-zeta basis, with real orbitals and the symmetry C2v. It moved one electron at a time, tried the neighbouring distances' configurations and orbitals, and tried opposite spins on the two atoms. The other methods ranked up to twelve of its configurations within 2 eV of its lowest, in that basis. Its own lowest few and each of theirs were then run in the triple-zeta basis, where each method gives its lowest. They all start from r²SCAN's orbitals, so they can miss a state that it puts higher or lacks, as where Hartree–Fock would part the two spins further, or slide into another of the same symmetry. No solution's stability was tested, so one may be a saddle point, and too high. For each free atom, up to eight within 2 eV were run in every method. A d-block atom was also run from every high-spin filling of its s and d orbitals, and of their hybrids. Under about 100 eV, Hartree–Fock then made a like search of its own for the pair, and gives the lower of its two results. MP2 and CCSD(T) weren't run on that search's states. Since r²SCAN doesn't keep Tc's d⁵s², every method, with MP2 and CCSD(T), was also run under about 15 eV from the free atoms' Hartree–Fock orbitals, with Tc in that state and any spins opposed, and gives its lowest result. The turning point of a head-on collision with that energy in the centre-of-mass frame, by interpolating each method's energies. MP2 and CCSD(T) freeze the inner shells of heavy pairs. Hartree–Fock has no correlation, so it's also tallied apart. Pairs of noble gases missed our check against 26 curves of 14 pairs, which were fitted to the scattering of fast beams between 1954 and 1974, and mostly come from one review (Leonas, Sov. Phys. Usp. 15, 266 (1973)). At the middles of those curves, from 0.4 to 78 eV, r²SCAN's closest approach is off by a mean 5.4% (the mark was 5%, the signed mean is +3.7% and the worst 13%), CCSD(T)'s by 5.4% and the ZBL formula's by 9.7%. In its changes between pairs, of a mean 0.61 Å, r²SCAN is off by 21% (the mark was a third), with the right sign in 219 of the 222 over 0.1 Å. Other pairs are unchecked."}], "members": [{"member": "H", "r²SCAN": 0.232, "LDA": 0.232, "PBE0": 0.232, "ωB97M-V": 0.232, "Hartree–Fock": 0.232, "MP2": 0.232, "CCSD(T)": 0.232}, {"member": "He", "r²SCAN": 0.316, "LDA": 0.315, "PBE0": 0.316, "ωB97M-V": 0.316, "Hartree–Fock": 0.316, "MP2": 0.316, "CCSD(T)": 0.316}, {"member": "Li", "r²SCAN": 0.37, "LDA": 0.369, "PBE0": 0.37, "ωB97M-V": 0.37, "Hartree–Fock": 0.37, "MP2": 0.37, "CCSD(T)": 0.37}, {"member": "Be", "r²SCAN": 0.41, "LDA": 0.41, "PBE0": 0.41, "ωB97M-V": 0.41, "Hartree–Fock": 0.411, "MP2": 0.411, "CCSD(T)": 0.411}, {"member": "B", "r²SCAN": 0.442, "LDA": 0.441, "PBE0": 0.442, "ωB97M-V": 0.442, "Hartree–Fock": 0.443, "MP2": 0.442, "CCSD(T)": 0.443}, {"member": "C", "r²SCAN": 0.469, "LDA": 0.468, "PBE0": 0.469, "ωB97M-V": 0.469, "Hartree–Fock": 0.47, "MP2": 0.469, "CCSD(T)": 0.469}, {"member": "N", "r²SCAN": 0.492, "LDA": 0.491, "PBE0": 0.492, "ωB97M-V": 0.492, "Hartree–Fock": 0.493, "MP2": 0.492, "CCSD(T)": 0.492}, {"member": "O", "r²SCAN": 0.511, "LDA": 0.509, "PBE0": 0.51, "ωB97M-V": 0.511, "Hartree–Fock": 0.511, "MP2": 0.511, "CCSD(T)": 0.511}, {"member": "F", "r²SCAN": 0.527, "LDA": 0.526, "PBE0": 0.527, "ωB97M-V": 0.527, "Hartree–Fock": 0.528, "MP2": 0.527, "CCSD(T)": 0.527}, {"member": "Ne", "r²SCAN": 0.543, "LDA": 0.542, "PBE0": 0.543, "ωB97M-V": 0.543, "Hartree–Fock": 0.544, "MP2": 0.543, "CCSD(T)": 0.543}, {"member": "Na", "r²SCAN": 0.556, "LDA": 0.555, "PBE0": 0.556, "ωB97M-V": 0.556, "Hartree–Fock": 0.557, "MP2": 0.557, "CCSD(T)": 0.557}, {"member": "Mg", "r²SCAN": 0.57, "LDA": 0.569, "PBE0": 0.57, "ωB97M-V": 0.57, "Hartree–Fock": 0.571, "MP2": 0.571, "CCSD(T)": 0.571}, {"member": "Al", "r²SCAN": 0.584, "LDA": 0.582, "PBE0": 0.584, "ωB97M-V": 0.584, "Hartree–Fock": 0.585, "MP2": 0.584, "CCSD(T)": 0.584}, {"member": "Si", "r²SCAN": 0.596, "LDA": 0.595, "PBE0": 0.596, "ωB97M-V": 0.596, "Hartree–Fock": 0.598, "MP2": 0.597, "CCSD(T)": 0.597}, {"member": "P", "r²SCAN": 0.608, "LDA": 0.607, "PBE0": 0.608, "ωB97M-V": 0.608, "Hartree–Fock": 0.61, "MP2": 0.609, "CCSD(T)": 0.609}, {"member": "S", "r²SCAN": 0.619, "LDA": 0.617, "PBE0": 0.619, "ωB97M-V": 0.619, "Hartree–Fock": 0.62, "MP2": 0.619, "CCSD(T)": 0.619}, {"member": "Cl", "r²SCAN": 0.629, "LDA": 0.627, "PBE0": 0.628, "ωB97M-V": 0.629, "Hartree–Fock": 0.63, "MP2": 0.629, "CCSD(T)": 0.629}, {"member": "Ar", "r²SCAN": 0.638, "LDA": 0.636, "PBE0": 0.638, "ωB97M-V": 0.638, "Hartree–Fock": 0.639, "MP2": 0.638, "CCSD(T)": 0.639}, {"member": "K", "r²SCAN": 0.644, "LDA": 0.643, "PBE0": 0.644, "ωB97M-V": 0.645, "Hartree–Fock": 0.646, "MP2": 0.645, "CCSD(T)": 0.645}, {"member": "Ca", "r²SCAN": 0.649, "LDA": 0.647, "PBE0": 0.649, "ωB97M-V": 0.649, "Hartree–Fock": 0.651, "MP2": 0.65, "CCSD(T)": 0.65}, {"member": "Sc", "r²SCAN": 0.652, "LDA": 0.65, "PBE0": 0.652, "ωB97M-V": 0.652, "Hartree–Fock": 0.654, "MP2": 0.652, "CCSD(T)": 0.653}, {"member": "Ti", "r²SCAN": 0.655, "LDA": 0.653, "PBE0": 0.654, "ωB97M-V": 0.655, "Hartree–Fock": 0.656, "MP2": 0.655, "CCSD(T)": 0.655}, {"member": "V", "r²SCAN": 0.657, "LDA": 0.655, "PBE0": 0.657, "ωB97M-V": 0.657, "Hartree–Fock": 0.658, "MP2": 0.657, "CCSD(T)": 0.657}, {"member": "Cr", "r²SCAN": 0.66, "LDA": 0.658, "PBE0": 0.659, "ωB97M-V": 0.66, "Hartree–Fock": 0.661, "MP2": 0.66, "CCSD(T)": 0.66}, {"member": "Mn", "r²SCAN": 0.662, "LDA": 0.661, "PBE0": 0.662, "ωB97M-V": 0.662, "Hartree–Fock": 0.664, "MP2": 0.662, "CCSD(T)": 0.663}, {"member": "Fe", "r²SCAN": 0.664, "LDA": 0.663, "PBE0": 0.664, "ωB97M-V": 0.665, "Hartree–Fock": 0.666}, {"member": "Co", "r²SCAN": 0.667, "LDA": 0.666, "PBE0": 0.667, "ωB97M-V": 0.667, "Hartree–Fock": 0.668}, {"member": "Ni", "r²SCAN": 0.671, "LDA": 0.67, "PBE0": 0.671, "ωB97M-V": 0.671, "Hartree–Fock": 0.672}, {"member": "Cu", "r²SCAN": 0.675, "LDA": 0.674, "PBE0": 0.675, "ωB97M-V": 0.676, "Hartree–Fock": 0.676}, {"member": "Zn", "r²SCAN": 0.682, "LDA": 0.681, "PBE0": 0.682, "ωB97M-V": 0.683, "Hartree–Fock": 0.683}, {"member": "Ga", "r²SCAN": 0.69, "LDA": 0.688, "PBE0": 0.689, "ωB97M-V": 0.69, "Hartree–Fock": 0.69}, {"member": "Ge", "r²SCAN": 0.697, "LDA": 0.696, "PBE0": 0.697, "ωB97M-V": 0.697, "Hartree–Fock": 0.698}, {"member": "As", "r²SCAN": 0.705, "LDA": 0.703, "PBE0": 0.704, "ωB97M-V": 0.705, "Hartree–Fock": 0.706}, {"member": "Se", "r²SCAN": 0.712, "LDA": 0.71, "PBE0": 0.712, "ωB97M-V": 0.712, "Hartree–Fock": 0.713}, {"member": "Br", "r²SCAN": 0.719, "LDA": 0.718, "PBE0": 0.719, "ωB97M-V": 0.719, "Hartree–Fock": 0.721, "MP2": 0.72, "CCSD(T)": 0.72}, {"member": "Kr", "r²SCAN": 0.727, "LDA": 0.726, "PBE0": 0.727, "ωB97M-V": 0.727, "Hartree–Fock": 0.729, "MP2": 0.728, "CCSD(T)": 0.728}, {"member": "Rb", "r²SCAN": 0.733, "LDA": 0.732, "PBE0": 0.733, "ωB97M-V": 0.733, "Hartree–Fock": 0.735, "MP2": 0.734, "CCSD(T)": 0.734}, {"member": "Sr", "r²SCAN": 0.738, "LDA": 0.737, "PBE0": 0.738, "ωB97M-V": 0.738, "Hartree–Fock": 0.74, "MP2": 0.739, "CCSD(T)": 0.739}, {"member": "Y", "r²SCAN": 0.742, "LDA": 0.74, "PBE0": 0.741, "ωB97M-V": 0.742, "Hartree–Fock": 0.743, "MP2": 0.742, "CCSD(T)": 0.742}, {"member": "Zr", "r²SCAN": 0.745, "LDA": 0.743, "PBE0": 0.744, "ωB97M-V": 0.745, "Hartree–Fock": 0.746, "MP2": 0.745, "CCSD(T)": 0.745}, {"member": "Nb", "r²SCAN": 0.747, "LDA": 0.745, "PBE0": 0.747, "ωB97M-V": 0.747, "Hartree–Fock": 0.749, "MP2": 0.747, "CCSD(T)": 0.747}, {"member": "Mo", "r²SCAN": 0.749, "LDA": 0.748, "PBE0": 0.749, "ωB97M-V": 0.749, "Hartree–Fock": 0.751, "MP2": 0.749, "CCSD(T)": 0.75}, {"member": "Tc", "r²SCAN": 0.752, "LDA": 0.75, "PBE0": 0.751, "ωB97M-V": 0.752, "Hartree–Fock": 0.753, "MP2": 0.752, "CCSD(T)": 0.752}, {"member": "Ru", "r²SCAN": 0.755, "LDA": 0.753, "PBE0": 0.755, "ωB97M-V": 0.755, "Hartree–Fock": 0.757}, {"member": "Rh", "r²SCAN": 0.759, "LDA": 0.757, "PBE0": 0.758, "ωB97M-V": 0.759, "Hartree–Fock": 0.76}, {"member": "Pd", "r²SCAN": 0.763, "LDA": 0.761, "PBE0": 0.763, "ωB97M-V": 0.763, "Hartree–Fock": 0.765}, {"member": "Ag", "r²SCAN": 0.768, "LDA": 0.766, "PBE0": 0.768, "ωB97M-V": 0.768, "Hartree–Fock": 0.77, "MP2": 0.768, "CCSD(T)": 0.768}, {"member": "Cd", "r²SCAN": 0.773, "LDA": 0.771, "PBE0": 0.773, "ωB97M-V": 0.773, "Hartree–Fock": 0.775}, {"member": "In", "r²SCAN": 0.778, "LDA": 0.776, "PBE0": 0.777, "ωB97M-V": 0.778, "Hartree–Fock": 0.78}, {"member": "Sn", "r²SCAN": 0.782, "LDA": 0.78, "PBE0": 0.782, "ωB97M-V": 0.783, "Hartree–Fock": 0.785}, {"member": "Sb", "r²SCAN": 0.787, "LDA": 0.785, "PBE0": 0.787, "ωB97M-V": 0.787, "Hartree–Fock": 0.79}, {"member": "Te", "r²SCAN": 0.791, "LDA": 0.789, "PBE0": 0.791, "ωB97M-V": 0.791, "Hartree–Fock": 0.794}, {"member": "I", "r²SCAN": 0.794, "LDA": 0.792, "PBE0": 0.794, "ωB97M-V": 0.795, "Hartree–Fock": 0.798}, {"member": "Xe", "r²SCAN": 0.798, "LDA": 0.795, "PBE0": 0.798, "ωB97M-V": 0.798, "Hartree–Fock": 0.801}, {"member": "Cs", "r²SCAN": 0.799, "LDA": 0.796, "PBE0": 0.798, "ωB97M-V": 0.799, "Hartree–Fock": 0.803, "MP2": 0.8, "CCSD(T)": 0.801}, {"member": "Ba", "r²SCAN": 0.798, "LDA": 0.795, "PBE0": 0.798, "ωB97M-V": 0.798, "Hartree–Fock": 0.802, "MP2": 0.799, "CCSD(T)": 0.8}, {"member": "La", "r²SCAN": 0.795, "LDA": 0.793, "PBE0": 0.795, "ωB97M-V": 0.796, "Hartree–Fock": 0.8, "MP2": 0.796, "CCSD(T)": 0.797}, {"member": "Lu", "r²SCAN": 0.78, "LDA": 0.779, "PBE0": 0.78, "ωB97M-V": 0.78, "Hartree–Fock": 0.781}, {"member": "Hf", "r²SCAN": 0.783, "LDA": 0.782, "PBE0": 0.783, "ωB97M-V": 0.783, "Hartree–Fock": 0.784}, {"member": "Ta", "r²SCAN": 0.786, "LDA": 0.784, "PBE0": 0.786, "ωB97M-V": 0.786, "Hartree–Fock": 0.787}, {"member": "W", "r²SCAN": 0.789, "LDA": 0.788, "PBE0": 0.789, "ωB97M-V": 0.789, "Hartree–Fock": 0.79}, {"member": "Re", "r²SCAN": 0.793, "LDA": 0.791, "PBE0": 0.792, "ωB97M-V": 0.793, "Hartree–Fock": 0.794}, {"member": "Os", "r²SCAN": 0.797, "LDA": 0.795, "PBE0": 0.797, "ωB97M-V": 0.797, "Hartree–Fock": 0.798}, {"member": "Ir", "r²SCAN": 0.802, "LDA": 0.8, "PBE0": 0.801, "ωB97M-V": 0.802, "Hartree–Fock": 0.803}, {"member": "Pt", "r²SCAN": 0.807, "LDA": 0.805, "PBE0": 0.807, "ωB97M-V": 0.807, "Hartree–Fock": 0.808}, {"member": "Au", "r²SCAN": 0.812, "LDA": 0.811, "PBE0": 0.812, "ωB97M-V": 0.812, "Hartree–Fock": 0.814}, {"member": "Hg", "r²SCAN": 0.819, "LDA": 0.817, "PBE0": 0.819, "ωB97M-V": 0.819, "Hartree–Fock": 0.82}, {"member": "Tl", "r²SCAN": 0.824, "LDA": 0.823, "PBE0": 0.824, "ωB97M-V": 0.825, "Hartree–Fock": 0.826}, {"member": "Pb", "r²SCAN": 0.83, "LDA": 0.828, "PBE0": 0.83, "ωB97M-V": 0.83, "Hartree–Fock": 0.832}, {"member": "Bi", "r²SCAN": 0.835, "LDA": 0.833, "PBE0": 0.835, "ωB97M-V": 0.835, "Hartree–Fock": 0.838}], "agreement": {"margin": 0.005, "all methods but Hartree–Fock": {"on_each_member's_sign": {"agree": 70, "disagree": 0}, "on_each_pair's_order": {"agree": 2329, "disagree": 0, "too_close_to_tell": 86}}, "all methods": {"on_each_member's_sign": {"agree": 70, "disagree": 0}, "on_each_pair's_order": {"agree": 2324, "disagree": 0, "too_close_to_tell": 91}}, "LDA against r²SCAN": {"on_each_member's_sign": {"agree": 70, "disagree": 0}, "on_each_pair's_order": {"agree": 2331, "disagree": 0, "too_close_to_tell": 84}, "mean_difference": -0.00157, "mean_absolute_difference_as_percent_of_the_mean_size": 0.2, "mean_absolute_difference_in_changes_between_members_as_percent_of_their_mean_size": 0.5}, "PBE0 against r²SCAN": {"on_each_member's_sign": {"agree": 70, "disagree": 0}, "on_each_pair's_order": {"agree": 2334, "disagree": 0, "too_close_to_tell": 81}, "mean_difference": -0.0002, "mean_absolute_difference_as_percent_of_the_mean_size": 0.0, "mean_absolute_difference_in_changes_between_members_as_percent_of_their_mean_size": 0.2}, "ωB97M-V against r²SCAN": {"on_each_member's_sign": {"agree": 70, "disagree": 0}, "on_each_pair's_order": {"agree": 2335, "disagree": 0, "too_close_to_tell": 80}, "mean_difference": 0.000114, "mean_absolute_difference_as_percent_of_the_mean_size": 0.0, "mean_absolute_difference_in_changes_between_members_as_percent_of_their_mean_size": 0.2}, "MP2 against r²SCAN": {"on_each_member's_sign": {"agree": 38, "disagree": 0}, "on_each_pair's_order": {"agree": 681, "disagree": 0, "too_close_to_tell": 22}, "mean_difference": 0.000368, "mean_absolute_difference_as_percent_of_the_mean_size": 0.1, "mean_absolute_difference_in_changes_between_members_as_percent_of_their_mean_size": 0.3}, "CCSD(T) against r²SCAN": {"on_each_member's_sign": {"agree": 38, "disagree": 0}, "on_each_pair's_order": {"agree": 681, "disagree": 0, "too_close_to_tell": 22}, "mean_difference": 0.000579, "mean_absolute_difference_as_percent_of_the_mean_size": 0.1, "mean_absolute_difference_in_changes_between_members_as_percent_of_their_mean_size": 0.4}, "Hartree–Fock against r²SCAN": {"on_each_member's_sign": {"agree": 70, "disagree": 0}, "on_each_pair's_order": {"agree": 2329, "disagree": 0, "too_close_to_tell": 86}, "mean_difference": 0.00156, "mean_absolute_difference_as_percent_of_the_mean_size": 0.2, "mean_absolute_difference_in_changes_between_members_as_percent_of_their_mean_size": 0.7}}}]}